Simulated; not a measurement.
{"formula": "Sc2Pt6B", "space_group": "R-3m", "property": "electric field gradients and quadrupole couplings", "method": {"name": "r²SCAN", "program": "dft", "known_error": "These runs use's own PAW data, which differ from the ground state's."}, "notes": ["The gradients are for atoms at rest. Vzz is the tensor's principal value of largest size. A coupling is the size of eQVzz/h, for the isotope's tabulated quadrupole moment Q (Stone, IAEA, INDC(NDS)-0833, 2021).", "Spin–orbit coupling is left out, which can move the gradients at and beside Pt. In our tests it moved some heavy elements' by next to nothing, and Bi's in Bi₂Se₃ by over half.", "We haven't compared a gradient at Pt with measurement, so the known error doesn't cover it."], "caution": "Some of these results are doubtful; see the notes after them.", "structure": {"cell": {"a": 5.669, "c": 14.771}, "sites": [["Sc", "6c", 0, 0, 0.2541], ["Pt", "18h", 0.1641, 0.8359, 0.5784], ["B", "3a", 0, 0, 0]], "relaxed_in": "r²SCAN", "starting_structure": "a calculated one from the Alexandria database"}, "values": {"sites": {"Sc": {"Vzz_1e21_V_per_m2": 0.6, "asymmetry": 0.0, "isotope": "45Sc", "quadrupole_coupling_size_MHz": 3.21, "highest_NQR_line_MHz": 0.688}, "Pt": {"Vzz_1e21_V_per_m2": -10.6, "asymmetry": 0.49, "Vzz_axis": "at 21° to its shortest bond (to B)"}, "B": {"Vzz_1e21_V_per_m2": -0.25, "asymmetry": 0.0, "isotope": "11B", "quadrupole_coupling_size_MHz": 0.245, "highest_NQR_line_MHz": 0.123}}}, "ground_state": {"method": "r²SCAN", "program": "dft", "energy_above_hull_meV_per_atom": 34, "magnetic_order": "none"}, "notes_on_the_results": {"notes": ["By Löwdin's projections in the DFT code, Pt's d orbitals hold 8.99 electrons, and dxy + dx²−y² − (dxz + dyz)/2 − dz² is +0.17, with z along the axis of Vzz. These counts move charge from anions to cations, so they compare only between sites with like neighbours, and to about 0.03 electron. A positive imbalance makes Vzz more positive, but uneven p orbitals, which aren't counted, often outweigh it.", "The gradient at Pt is what is left of large parts that cancel.", "At Sc and B, a coarser mesh of k-points may change the gradient by up to a quarter, or by 0.04 × 10²¹ V/m² where it is small."]}, "run_times": {"this_property": ["r²SCAN single point with electric field gradients (9 atoms, 15×15×15 k-mesh): 1.8 min on 4 vCPUs (Intel Xeon).", "r²SCAN single point with electric field gradients on a coarser k-mesh as a check (9 atoms, 11×11×11 k-mesh): 42 s on 4 vCPUs (Intel Xeon).", "r²SCAN single point (9 atoms, 9×9×9 k-mesh): 23 s on 4 vCPUs (AMD EPYC).", "Together these used 12 vCPU-minutes."]}}